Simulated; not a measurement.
{"formula": "Zr3AuAl3Si2", "space_group": "P-62m", "property": "Bader charges", "method": {"name": "r²SCAN, with Bader's analysis of the density", "program": "our DFT code", "known_error": "In our tests on over 100 crystals, our DFT code's and VASP's mean charges of an element differed by 0.01 e in the median, and by about 0.3 e at most, in perchlorates, where our DFT code's match a calculation with all the electrons."}, "notes": ["A Bader charge is not an oxidation state: in a salt it's usually smaller, and in an alloy it also counts how the atoms share the space.", "Our own script averages the atoms' charges, and gives any maximum of the density on a bond between two like atoms of a non-metal or metalloid to those atoms.", "Electrons between the atoms, as in an electride, count as an atom's unless the density has a maximum there.", "The values leave out spin–orbit coupling."], "values": {"mean_charges_e": {"Zr": 1.35, "Au": -3.16, "Al": 1.37, "Si": -2.5}, "mean_basin_volumes_Å3": {"Zr": 15.2, "Au": 29.9, "Al": 9.4, "Si": 26.3}}, "structure": {"cell": {"a": 6.87, "c": 3.821}, "sites": [["Zr", "3f", 0.4048, 0, 0], ["Au", "1a", 0, 0, 0], ["Al", "3g", 0.7399, 0, 0.5], ["Si", "2d", "1/3", "2/3", 0.5]], "relaxed_in": "r²SCAN", "starting_structure": "a calculated one from the Alexandria database"}, "ground_state": {"method": "r²SCAN", "program": "our DFT code", "energy_above_hull_meV_per_atom": 96, "magnetic_order": "none"}, "run_times": {"this_property": ["Our DFT code, r²SCAN single point with Bader charges (9 atoms, 637 k-points, spin-polarised): 1.9 min on 4 vCPUs (Intel Xeon)."]}}